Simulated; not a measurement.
{"formula": "Cr3Ge", "space_group": "Pm-3n", "property": "core-level shift in X-ray photoemission", "of": {"line": "Cr 2p", "reference": "chromium, in space group 229"}, "method": {"name": "r²SCAN without spin–orbit coupling, with a core electron lifted to the Fermi level on one atom in a supercell of 32 atoms, and the valence electrons relaxed (ΔSCF). Our own script subtracts the reference crystal's result", "program": "VASP 6.6.1", "known_error": "Our only tests on magnets were ten lines of Fe, Co, Ni, NiO, Co₃Sn₂S₂, CuBi₂O₄ and VN (to which r²SCAN gives moments), of which divalent Cu's lay 1.5 eV below the measured one, and the others from 0.7 below to 0.4 above, while in ionic oxides without moments most lines were about 1 eV too high."}, "notes": ["A positive shift is a higher binding energy than the reference's. The initial-state part is from the level's depth in the ground state, and the screening part is positive where the hole is screened less well than in the reference. Satellites, vibrations and surfaces are left out.", "The level's depth is from the crystal's own cell, and the screening part from two runs of the supercell with the same settings, with the hole and without. There the hole's atom is a species of its own, and the others may have softer PAW files.", "The reference was calculated at its measured structure.", "The remaining notes are on the crystal's structure and ground state.", "r²SCAN puts the magnetic metals Cr, Fe and Co too low in energy beside many of their compounds, so one that has been made can seem unstable, most of all where that element is among its competing phases.", "r²SCAN can give a metal moments that are too large, or that the real one lacks, and can choose the wrong order."], "caution": "The crystal's structure or ground state is in some doubt; see the notes after the results.", "structure": {"cell": {"a": 4.676}, "sites": [["Cr", "6c", 0.25, 0, 0.5], ["Ge", "2a", 0, 0, 0]], "relaxed_in": "r²SCAN", "starting_structure": "a calculated one from the Materials Project"}, "values": {"binding_energy_from_the_fermi_level_eV": 573.64, "binding_energy_shift_eV": -0.62, "initial_state_part_eV": -0.51, "screening_part_eV": -0.1, "counted_from": "the Fermi level", "reference_counted_from": "the Fermi level"}, "ground_state": {"method": "r²SCAN", "program": "our DFT code", "energy_above_hull_meV_per_atom": 37, "magnetic_order": "antiferromagnetic"}, "notes_on_the_results": {"notes": ["The spins were started in the crystal's antiferromagnetic order. The reference, chromium, is calculated with no moments allowed, so any shift includes what the moments themselves do. The calculated moment on Cr, if it is real, would split the line into a multiplet. That is left out, since the level is averaged over both spins, so a spectrum's tallest peak may lie elsewhere. The hole changes its atom's valence moment from 2.0 to 2.9 μB. A real line then has satellites, and this is the energy of its best screened part.", "The remaining notes are on the crystal's structure and ground state.", "In its magnetic order, a distortion strains the crystal by up to 0.8% and shifts atoms by up to 0.01 Å, which is averaged out in the structure that is given."]}, "run_times": {"this_property": ["VASP, r²SCAN ground state with its core levels, 2 runs: 15 s (1 atom, 26×26×26 k-mesh) and 6.2 min (8 atoms, 864 k-points, spin-polarised) on 16 vCPUs.", "VASP, r²SCAN ΔSCF core-level binding energy from a ground state and a core-hole run, 2 runs (32 atoms, 4×4×4 k-mesh): 8.5 min and 63 min (spin-polarised) on 16 vCPUs (AMD EPYC).", "Together these used 21 vCPU-hours.", "Its runs, timed or not, include those on its reference."]}}